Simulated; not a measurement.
{"formula": "Ni3TeO6", "space_group": "R3", "property": "sound speeds, the Debye temperature, and rough estimates of the thermal conductivity", "method": {"name": "Christoffel's equation for sound, starting from the crystal as relaxed in PBEsol", "program": "dft", "run_in": "PBEsol", "by_quantity": ["Debye temperature, longitudinal speed of sound, transverse speed of sound: PBEsol, from the elastic constants"], "in_general": "The elastic constants, from strained cells in the ground state's own method, give the speeds and the Debye temperature. Cahill's model gives the conductivity of a glass, and Slack's formula a rough one for the crystal, with no scattering calculated and the anharmonicity guessed from Poisson's ratio. In our test on 51 measured crystals, with r²SCAN's elastic constants, Slack's was typically off by a factor of 2.6, either way. The ground state's own program gives the stresses. Our own scripts fit the elastic constants to them, and apply the published formulas."}, "values": {"longitudinal_sound_speed_of_a_polycrystal_in_km/s": 6.65, "shear_sound_speed_of_a_polycrystal_in_km/s": 3.4, "Debye_mean_of_the_sound_speeds_in_km/s": 3.8, "highest_sound_speed_in_any_direction_in_km/s": 6.8, "lowest_sound_speed_in_any_direction_in_km/s": 3.25, "acoustic_impedance_of_a_polycrystal_in_MRayl": 43.3, "Debye_temperature_from_the_elastic_constants_in_K": 522, "least_lattice_thermal_conductivity_at_300_K_by_Cahill's_model_in_W/(m_K)": 1.29, "lattice_thermal_conductivity_at_300_K_by_Slack's_formula_in_W/(m_K)": 7.3}, "structure": {"cell": {"a": 5.069, "c": 13.741}, "sites": [["Ni", "3a", 0, 0, 0], ["Ni", "3a", 0, 0, 0.2006], ["Ni", "3a", 0, 0, 0.496], ["Te", "3a", 0, 0, 0.6949], ["O", "9b", 0.0279, 0.671, 0.7625], ["O", "9b", 0.0291, 0.3661, 0.2651]], "relaxed_in": "PBEsol", "starting_structure": "a measured one from the Crystallography Open Database"}, "notes_on_the_results": {"notes": ["Sound, from the elastic constants by the DFT code's PBEsol: in a polycrystal 6.65 km/s lengthwise and 3.40 in shear, from a bulk modulus of 188 GPa, a shear modulus of 75.1 GPa and a density of 6.51 g/cm³. Its acoustic impedance is 43.3 MRayl.", "The three waves' speeds in km/s are 6.77, 3.48 and 3.41 along a; 6.26, 3.48 and 3.48 along c. Over all directions they range from 3.25 to 6.80.", "Debye temperature: 522 K, from a mean speed of 3.80 km/s, which is over the single crystal's directions and weights the slowest waves most.", "Cahill's model gives 1.29 W/(m K) at 300 K for the conductivity that its lattice would have as a glass, which is roughly the least that it could have.", "Slack's formula gives 7.3 W/(m K) at 300 K, for 10 atoms in the primitive cell and a Grüneisen parameter of 1.93, which is only guessed from Poisson's ratio, 0.32. No scattering of phonons was calculated."]}, "run_times": {"this_calculation": ["PBEsol relaxation in a fixed cell for the elastic constants, 5 runs (10 atoms, 14×14×14 k-mesh, spin-polarised): from 81 s (2 steps) to 9.2 min (5 steps) on 16 vCPUs (AMD EPYC), summing to 32 min."]}}